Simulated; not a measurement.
{"formula": "MgSnSb2", "space_group": "I-42d", "property": "point defect", "of": {"defect": "Sb vacancy"}, "method": {"name": "HSE06 supercell at one k-point, with the atoms held where r²SCAN+rVV10 left them after a search in PBEsol, and corrected for its size", "program": "VASP 6.6.1, with our DFT code for the band gap and the permittivities, and pydefect 0.10.1 for the correction", "known_error": "Seven anion vacancies' levels were 0.5 eV from measured ones on average."}, "notes": ["Charges from +3 to −1 were calculated, in a supercell of 48 atoms whose images lie 12.2 Å apart. There, at one mean-value k-point, away from Γ, VASP relaxed twelve defect structures with PBEsol, and then, with r²SCAN+rVV10, the best at each charge that the defect held. A relaxation stops, often at its first step in the second functional, once it is predicted to gain under 4 meV more in the first or 8 meV in the second, and that gain is counted. One that runs out of steps may have up to 50 meV left. The size correction (after Kumagai and Oba) uses a static permittivity of 13.3 to 14.1 by axis.", "The remaining notes are on the crystal's structure and ground state.", "Without spin–orbit coupling, a narrow gap in r²SCAN+rVV10 of a compound of Sb, Te, Hg or Tl can be too wide as well as too narrow.", "With spin–orbit coupling a gap in r²SCAN+rVV10 is usually too narrow, so it needn't be nearer the real one than the gap without."], "values": {"host_band_gap_eV": 1.02, "stable_charges": [1, 0, -1], "transition_levels": [{"charges": "+1/0", "above_valence_band_eV": 0.19, "below_conduction_band_eV": 0.84}, {"charges": "0/-1", "above_valence_band_eV": 0.49, "below_conduction_band_eV": 0.53}]}, "structure": {"cell": {"a": 6.538, "c": 12.842}, "sites": [["Mg", "4a", 0, 0, 0], ["Sn", "4b", 0, 0, 0.5], ["Sb", "8d", 0.249, 0.25, 0.125]], "relaxed_in": "r²SCAN+rVV10", "starting_structure": "a calculated one, made by putting other elements into a structure from the Materials Project or the Crystallography Open Database and relaxing it with the learned potential PET-OMat"}, "ground_state": {"method": "r²SCAN+rVV10", "program": "our DFT code", "energy_above_hull_meV_per_atom": 22, "magnetic_order": "none"}, "notes_on_the_results": {"notes": ["VASP then ran HSE06 on three of the defect's structures and on the perfect cell, with the atoms held. Those are the states that were stable in r²SCAN or might become so, and the hybrid hasn't tested any other charge. The valence-band top is the perfect cell's highest level, moved by r²SCAN's step from its k-point to the true top, and the gap of 1.0 eV is HSE06's by our DFT code. These values leave out spin–orbit coupling, which narrows the ground state's gap by 0.18 eV.", "As the Fermi level rises through the gap, the defect's charge goes from +1 to 0, then −1. (+1/0) lies 0.19 eV above the valence-band top and 0.84 eV below the conduction-band bottom. (0/−1) lies 0.49 eV above the valence-band top and 0.53 eV below the conduction-band bottom.", "Counting from the valence-band top, the study from r²SCAN+rVV10's energies, in the same gap, has (+1/0) at 0.13 eV; (0/−1) at 0.35 eV.", "At a charge of +1, its 2 nearest Mg (at first 2.81 Å away) move about 0.25 Å outwards, and its 2 nearest Sn (at first 2.82 Å away) move by 0.3 to 0.5 Å inwards. At a charge of 0, with one unpaired electron and 60% of the atoms' spin on two Sn and two Sb, its 2 nearest Mg (at first 2.81 Å away) move about 0.25 Å outwards, and its 2 nearest Sn (at first 2.82 Å away) move about 0.5 Å inwards. At a charge of −1, its 2 nearest Mg (at first 2.81 Å away) move by up to 0.3 Å outwards and 0.6 Å inwards, and its 2 nearest Sn (at first 2.82 Å away) move about 0.5 Å inwards."]}, "run_times": {"this_property": ["Our DFT code, r²SCAN single point, 2 runs (8 atoms): 6 s (32 k-points) and 10 s (147 k-points) on 4 vCPUs.", "Our DFT code, r²SCAN single point with band energies, 3 runs (8 atoms, 75 k-points): from 5 s (bands at 4 k-points) to 23 s (bands at 61 k-points) on 4 vCPUs, summing to 37 s.", "Our DFT code, HSE06 single point with band energies (8 atoms, 75 k-points, bands at 2 k-points): 45 s on 16 vCPUs (AMD EPYC).", "Our DFT code, r²SCAN DFPT Γ-point phonons, permittivity and Born charges with their ground state (8 atoms, 75 k-points, further k-points of its own for the field's response): 1.9 min on 4 vCPUs (AMD EPYC 9R45).", "pydefect, finite-size charge corrections, 13 runs: 2 to 3 s each on 4 vCPUs (AMD EPYC), summing to 37 s.", "Its runs, timed or not, include those on the perfect crystal, and the semilocal search for the defect's structures."]}}